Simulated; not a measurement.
{"formula": "La6Fe2Au", "space_group": "Immm", "property": "Mössbauer parameters", "of": {"nucleus": "197Au"}, "method": {"name": "r²SCAN", "program": "dft", "known_error": "Those of linear gold(I) were 11 to 38% too small, and those of square-planar gold(III) up to 1.9 mm/s off, most of all where the measured one is near zero. These runs use the DFT code's usual PAW data, as the ground state did."}, "notes": ["The hyperfine field rests on the calculated magnetic order, leaves out its orbital and dipolar parts, which can be as large, and isn't given as a value. It has hardly been tested at this nucleus, and may be several times off.", "Spin–orbit coupling is left out, which can move the gradients at and beside Au. In our tests it moved some heavy elements' by next to nothing, and Bi's in Bi₂Se₃ by over half.", "The gradients are those of the magnetic state, whose order, uneven filling of the orbitals or slight distortion can give a site a gradient or an asymmetry that the structure's symmetry forbids.", "Where the asymmetry is near 1, the signs and Vzz's axis say little.", "The line was fitted to shifts from −1.47 to +2.45 mm/s, so one outside that range may be further off.", "The remaining notes are on the crystal's structure and ground state.", "r²SCAN can give a metal moments that are too large, or that the real one lacks, and can choose the wrong order."], "caution": "The crystal's structure or ground state is in some doubt; see the notes after the results.", "structure": {"cell": {"a": 9.771, "b": 10.341, "c": 10.409}, "sites": [["La", "8l", 0, 0.2845, 0.2026], ["La", "8m", 0.2262, 0, 0.1771], ["La", "8n", 0.3009, 0.3183, 0], ["Fe", "4g", 0, 0.1085, 0], ["Fe", "4i", 0, 0, 0.3833], ["Au", "2b", 0, 0.5, 0.5], ["Au", "2d", 0.5, 0, 0.5]], "relaxed_in": "r²SCAN", "starting_structure": "a guess, made by putting other elements into a known structure and scaling its cell"}, "values": {"sites": {"Au1": {"isomer_shift_mm_per_s": null, "quadrupole_splitting_mm_per_s": -2.36, "Vzz_1e21_V_per_m2": -19.5, "asymmetry": 0.96, "Vzz_axis": "along b", "contact_hyperfine_field_T": null}, "Au2": {"isomer_shift_mm_per_s": null, "quadrupole_splitting_mm_per_s": -2.98, "Vzz_1e21_V_per_m2": -27.7, "asymmetry": 0.29, "Vzz_axis": "along a", "contact_hyperfine_field_T": null}}}, "ground_state": {"method": "r²SCAN", "program": "dft", "energy_above_hull_meV_per_atom": null, "magnetic_order": "antiferromagnetic"}, "notes_on_the_results": {"notes": ["The parameters are for atoms at rest. Velocities are for the γ ray of 77.3 keV. The splitting has the sign of eQVzz, for the ground level's tabulated quadrupole moment Q of +547 mb (Stone, IAEA, INDC(NDS)-0833, 2021). A site's number counts its element's sites in the structure's order.", "At Au1 the isomer shift comes out as +5.07 mm/s.", "At Au1 the calculation gives a contact hyperfine field of size 18.7 T.", "At Au2 the isomer shift comes out as +6.74 mm/s.", "At Au2 the calculation gives a contact hyperfine field of size 8.6 T.", "By Löwdin's projections in the DFT code, Au1's d orbitals hold 9.61 electrons, and dxy + dx²−y² − (dxz + dyz)/2 − dz² is −0.03, with z along the axis of Vzz; Au2's d orbitals hold 9.55 electrons, and dxy + dx²−y² − (dxz + dyz)/2 − dz² is −0.03, with z along the axis of Vzz. These counts move charge from anions to cations, so they compare only between sites with like neighbours, and to about 0.03 electron. A positive imbalance makes Vzz more positive, but uneven p orbitals, which aren't counted, often outweigh it.", "The isomer shift is against a source in Pt, from the density at the nucleus by a straight line that is fitted to the measured shifts of 12 sites. It misses those by nearly a fifth of their range, so the shift isn't given as a value.", "The remaining notes are on the crystal's structure and ground state.", "The crystal's relaxation moved far from the starting structure.", "We don't give the energy above the hull, which is in doubt."]}, "run_times": {"this_property": ["r²SCAN single point with electric field gradients (36 atoms, 96 k-points, spin-polarised): 2.8 min on 16 vCPUs (Intel Xeon).", "r²SCAN single point with electric field gradients on a coarser k-mesh as a check (36 atoms, 54 k-points, spin-polarised): 3.4 min on 16 vCPUs (Intel Xeon).", "r²SCAN single point (36 atoms, 96 k-points, spin-polarised): 7.0 min on 16 vCPUs (Intel Xeon).", "Together these used 3.5 vCPU-hours."]}}